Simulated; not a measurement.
{"formula": "Rb2GaAlSe4", "space_group": "Fddd", "property": "refractive index and optical absorption", "method": {"name": "r²SCAN+rVV10 by independent particles, moved to HSE06's gap, without excitons, local fields, phonons or spin–orbit coupling", "program": "dft", "known_error": "In our tests on 54 crystals with direct gaps over 1.2 eV, it missed the refractive index measured below the gap by 3% on average, while Abbe numbers were about a quarter too high, and absorption near the edge was often only half the measured."}, "notes": ["The onsets share the error of HSE06's gap. In our tests on 150 semiconductors to which it gave 1 to 4 eV, HSE06 missed the measured gap by 0.3 eV on average, and was up to about 1 eV too narrow in ionic ones.", "The remaining notes are on the crystal's structure and ground state.", "The gap in r²SCAN+rVV10 is typically 20 to 30% too narrow, by our tests."], "values": {"refractive_index_at_long_wavelengths": 2.07, "electronic_permittivity": 4.3, "refractive_index_at_589_nm": 2.16, "refractive_index_at_589_nm_by_polarisation": {"along a": 2.23, "along b": 2.12, "along c": 2.12}, "birefringence_at_long_wavelengths": 0.098, "birefringence_at_589_nm": 0.107, "abbe_number": 18, "onset_of_direct_absorption_at_1_per_μm_eV": 3.72, "onset_above_band_gap_eV": 0.42, "onset_of_direct_absorption_at_10_per_μm_eV": 4.21, "direct_absorption_at_589_nm_per_μm": 0, "efficiency_of_an_ideal_solar_cell_0.5_μm_thick_by_direct_absorption_percent": 0.6}, "structure": {"origin_choice": 2, "cell": {"a": 6.016, "b": 13.684, "c": 24.084}, "sites": [["Rb", "16g", 0.125, 0.125, 0.4444], ["Ga", "8a", 0.125, 0.125, 0.125], ["Al", "8b", 0.125, 0.125, 0.625], ["Se", "32h", 0.1216, 0.278, 0.9298]], "relaxed_in": "r²SCAN+rVV10", "starting_structure": "a calculated one from the Alexandria database"}, "ground_state": {"method": "r²SCAN+rVV10", "program": "dft", "energy_above_hull_meV_per_atom": 40, "magnetic_order": "none"}, "notes_on_the_results": {"notes": ["Every transition is moved up by 0.53 eV, which makes the least direct gap 3.30 eV, as in HSE06. That is also its band gap.", "The transition across r²SCAN+rVV10's least direct gap, at Γ, is weak: its Kane energy 2|p|²/m is 0.15 eV, as a mean over polarisations (0.45 along a, 0.00 along b and 0.00 along c). The first transition at that point whose mean Kane energy is 1 eV or more lies 0.38 eV higher.", "Direct absorption that is under 1 per μm, but can still matter in a thick piece, begins at the least direct gap of 3.30 eV.", "Some polarisation reaches 1 per μm at 3.69 eV, and at 3.83 eV all of them do, a spread of 0.14 eV. By axis, it is first reached at 3.83 eV along a, 3.78 eV along b and 3.69 eV along c.", "Up to 10 eV, the mean ε₂, smoothed by 0.1 eV, has peaks of 8.8 at 6.4 eV and 6.7 at 8.1 eV."]}, "run_times": {"this_property": ["HSE06 single point with band energies (16 atoms, 24 k-points, bands at 3 k-points): 49 s on 16 vCPUs (Intel Xeon).", "r²SCAN+rVV10 single point with independent-particle optics (16 atoms, 40 k-points, 185 bands, k·p interpolation between the k-points): 2.8 min on 4 vCPUs (Intel Xeon).", "r²SCAN+rVV10 single point with independent-particle optics (16 atoms, 40 k-points, 1 k-point for the optics, 36 empty bands): 71 s on 4 vCPUs (Intel Xeon).", "Together these used 29 vCPU-minutes."]}}